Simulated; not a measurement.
{"formula": "Ca3Ga3TaSi2O14", "space_group": "P321", "property": "surface energy and band edges", "of": {"face": "(1 0 -1 0)", "termination": "O, with Ca at 0.70 Å beneath it as cut"}, "method": {"name": "r²SCAN on a slab, with HSE06 for the band edges that are marked so", "program": "dft", "known_error": "In our tests on ten faces, ionisation energies were on average 0.4 eV off in HSE06 and 0.8 in r²SCAN, and up to 1.1 and 1.7 too low (MgO), and seven faces' affinities 0.3 and 0.4 eV off on average, and up to 0.9 and 1.2; the surface energy is untested."}, "notes": ["The band edges are the crystal's own, and leave out the face's states in the gap.", "The cut isn't flat, but goes round some atoms.", "The cut breaks 14.9 Ca–O (2.38 to 2.87 Å) and 5.0 Ga–O (1.86 Å) bonds per nm², for the two new faces together.", "The slab is bare and stoichiometric. A learned potential (PET-OMat) chose its cut and starting positions, from which r²SCAN relaxed it, with its middle held. A reconstruction may have been missed.", "The values leave out spin–orbit coupling.", "The remaining notes are on the crystal's structure and ground state.", "In a wide-gap oxide of Ti, V, Nb, Ta, Mo or W, the gap in r²SCAN is typically 0 to 15% below the measured edge of absorption, by our tests."], "structure": {"cell": {"a": 8.105, "c": 4.978}, "sites": [["Ca", "3e", 0.4235, 0, 0], ["Ga", "3f", 0.7448, 0, 0.5], ["Ta", "1a", 0, 0, 0], ["Si", "2d", "1/3", "2/3", 0.5511], ["O", "2d", "1/3", "2/3", 0.2304], ["O", "6g", 0.0846, 0.2252, 0.2361], ["O", "6g", 0.1554, 0.679, 0.6903]], "relaxed_in": "r²SCAN", "starting_structure": "a measured one from the Crystallography Open Database", "slab": {"atoms": 69, "thickness_A": 21.1, "surface_cell": {"a": 4.98, "b": 8.11, "gamma": 90.0}}}, "values": {"surface_energy_J_per_m2": 1.05, "ionisation_energy_eV": 7.97, "electron_affinity_eV": 3.22, "ionisation_energy_hse06_eV": 8.79, "electron_affinity_hse06_eV": 2.91, "gap_at_face_eV": 3.53, "filled_surface_states_above_valence_top_eV": 1.22, "tensile_surface_stress_averaged_over_directions_N_per_m": -1.0, "outer_atoms_move_out_from_slab_middle_A": {"O": -0.13}}, "ground_state": {"method": "r²SCAN", "program": "dft", "energy_above_hull_meV_per_atom": 4, "magnetic_order": "none"}, "notes_on_the_results": {"notes": ["Relaxing forms new Ga–O bonds of 2.00 Å in place of severed ones."]}, "run_times": {"this_property": ["The learned potential PET-OMat, first guess at the structure, which DFT may not use (23 atoms): 11 s on 4 vCPUs (AMD EPYC).", "The learned potential PET-OMat, screening and relaxations of candidate slabs, 5 runs (at most 128 atoms): from 2.2 min (1 face) to 8.9 min (13 faces) on 16 vCPUs, summing to 20 min.", "r²SCAN relaxation in a fixed cell (46 atoms, 8 k-points, cell with vacuum, 7 steps): 1.7 min on 4 vCPUs (Intel Xeon 6975P-C).", "r²SCAN single point, 3 runs: from 28 s (23 atoms, 72 k-points) to 80 s (23 atoms, 60 k-points) on 4 vCPUs, summing to 2.8 min.", "r²SCAN relaxation in a fixed cell, 4 runs (cell with vacuum): from 66 s (69 atoms, 8 k-points, 7 steps) to 17 min (115 atoms, 24 k-points, 8 steps) on 16 vCPUs (Intel Xeon), summing to 25 min.", "r²SCAN single point, 20 runs: from 49 s (69 atoms, 10 k-points, cell with vacuum) to 16 min (115 atoms, 44 k-points, cell with vacuum) on 16 vCPUs (Intel Xeon), summing to 1.9 h.", "r²SCAN single point, 4 runs: from 21 s (23 atoms, 60 k-points) to 70 s (46 atoms, 6 k-points, cell with vacuum) on 4 vCPUs (Intel Xeon), summing to 2.7 min.", "r²SCAN single point with band energies (69 atoms, 15 k-points, bands at 22 k-points, cell with vacuum): 2.1 min on 16 vCPUs (Intel Xeon).", "r²SCAN single point with band energies, 2 runs (23 atoms, 36 k-points, bands at 1 k-point): 24 s each on 4 vCPUs (Intel Xeon).", "HSE06 single point with band energies (23 atoms, 36 k-points, bands at 5 k-points): 36 s on 16 vCPUs (AMD EPYC).", "HSE06 single point, 2 runs (cell with vacuum): 87 s (46 atoms, 6 k-points) and 5.2 min (69 atoms, 10 k-points) on 16 vCPUs (Intel Xeon).", "Together these used 45 vCPU-hours.", "These runs were for 7 cuts of its faces together."]}}